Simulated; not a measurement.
{"formula": "La2CuO4", "space_group": "Cmce", "property": "altermagnetism and spin splitting", "method": {"name": "r²SCAN+U (U = 3 eV on Cu)", "program": "dft", "known_error": "Its classing of a given order agreed with a second analysis for all 137 antiferromagnets in our tests, and r²SCAN overstated the largest splitting by 40% in the one metal that we set against photoemission (Yang et al., arXiv:2405.12575)."}, "notes": ["These values belong to the calculated collinear order, which may well not be the real one, and another order would have others.", "In the calculated order, spins are opposed in all of the Cu–Cu pairs at 3.83 Å and in none at 5.34 Å. The real crystal's pattern can be another.", "The remaining notes are on the crystal's structure and ground state.", "A real form can lie above another if it is made at high pressure or temperature. DFT can also misrank two forms, as r²SCAN puts rutile above anatase, and hcp Co above bcc.", "In our tests on ten oxides and oxychlorides of divalent Cu, the gap in r²SCAN with a U missed measured ones by 0.4 eV on average, and was from 1.0 too narrow to 0.4 too wide.", "r²SCAN+U can choose the wrong magnetic order, or give one to a crystal that really has none."], "caution": "Some of these results are doubtful; see the notes after them.", "values": {"is_altermagnet": true, "largest_spin_moment_within_a_sphere_μB": 0.6, "wave_type": "d", "mean_splitting_in_the_top_1_eV_of_filled_states_eV": 0.004, "mean_splitting_in_the_bottom_1_eV_of_empty_states_eV": 0.0, "largest_splitting_in_those_filled_states_eV": 0.029, "is_clearly_below_other_sorts_of_order": false, "best_other_order_less_best_altermagnet_meV_per_magnetic_atom": 0.0}, "measured": ["Measured: ordered moment 0.5 μB (for Cu, neutron diffraction).", "Measured: ordered moment 0.48 μB (orthorhombic, for Cu, 11 K, neutron diffraction)."], "structure": {"cell": {"a": 5.342, "b": 13.097, "c": 5.477}, "sites": [["La", "8f", 0, 0.1389, 0.4884], ["Cu", "4a", 0, 0, 0], ["O", "8e", 0.25, 0.4893, 0.25], ["O", "8f", 0, 0.1854, 0.0543]], "relaxed_in": "r²SCAN+U (U = 3 eV on Cu)", "starting_structure": "a calculated one from the Materials Project"}, "ground_state": {"method": "r²SCAN+U", "program": "dft", "energy_above_hull_meV_per_atom": 22, "magnetic_order": "antiferromagnetic"}, "notes_on_the_results": {"notes": ["It is an altermagnet, of d-wave type. No translation or inversion takes one spin's atoms to the other's, but a twofold rotation does. So the two spins' bands are split, with a sign that changes across two surfaces through Γ. Of the orders that were searched, the best that isn't an altermagnet lies within 0.5 meV per Cu of it, which is too close to rank. That compares the best order of each sort on the structure and k-points of the search's rougher runs, and so leaves out what each gains by relaxing. The two oppose about the same shares of the near pairs of spins, so a list of orders by those shares may show them as one. An order that alternates from cell to cell is no altermagnet. For each of the 5 distinct ways to double the cell, the one that is most like this order was also run, with no atom moved from this order's own relaxed structure. The lowest of those, which alternates across the (010) planes, lies within 0.5 meV per Cu of it, which is too close to rank. The energy that is given for the best other order counts the lowest of the doubled cells too.", "The splittings leave out spin–orbit coupling, and are between each band and the same band of the other spin at its k-point. A mean splitting is over a mesh of 251 k-points that is skewed to keep off the planes where symmetry allows no splitting. The largest splitting found in the top 1 eV of the filled states is 0.029 eV, between −0.65 and −0.62 eV from the valence top. Bands are paired in order of energy, which understates a splitting where they cross.", "The remaining notes are on the crystal's structure and ground state.", "The crystal's relaxation began in space group Cmc2_1 with 42 atoms in the primitive cell, and ended within 0.03 Å of the higher symmetry of space group Cmce.", "The crystal lies 22 meV per atom above another structure of this formula, one from the Materials Project in space group I4/mmm."]}, "run_times": {"this_property": ["r²SCAN+U single point with band energies (42 atoms, 100 k-points, bands at 125 k-points, spin-polarised): 3.4 min on 16 vCPUs (AMD EPYC).", "r²SCAN+U single point, 6 runs (spin-polarised): from 49 s (42 atoms, 72 k-points) to 4.7 min (84 atoms, 36 k-points) on 16 vCPUs, summing to 16 min.", "Together these used 5.1 vCPU-hours."]}}